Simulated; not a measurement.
{"formula": "Na6Hg3F14", "space_group": "P3", "property": "relaxed structure and formation energy", "method": {"name": "r²SCAN", "program": "dft", "known_error": "On oxides and halides in our tests, it missed measured formation enthalpies by 0.07 eV per atom and volumes by 1% on average. Its competing phases and elements may have used any of our builds. Put on one zero, their energies agreed within 0.13 meV per atom in nine of ten, but about one magnetic run in fifty ended in another state."}, "notes": ["A learned potential took the relaxation's first steps, and DFT finished it. No distortion of lower symmetry was looked for, except any that an order of spins or orbitals brings, so the crystal may be unstable against one.", "The values with spin–orbit coupling rest on a further run, with no atom moved and the spins started along c. All the others leave it out.", "The hull is built from a list of measured and predicted phases of these elements, in the same method. Most of those were relaxed by a learned potential and then loosely by DFT, which in a few left the potential's cell as it was.", "A label such as Na1 counts that element's sites, in the structure's order.", "The formation energy is relative to bcc Na, solid Hg and F₂ molecules.", "Our list of phases has no other structure of this formula, so none was compared.", "r²SCAN can choose the wrong magnetic order, or give one to a crystal that really has none."], "caution": "Some of these results are doubtful; see the notes after them.", "values": {"formation_energy_eV_per_atom": -2.154, "energy_above_hull_meV_per_atom": 78, "cohesive_energy_eV_per_atom": 3.03, "band_gap_eV": 0.75, "gap_is_direct": false, "least_direct_gap_eV": 0.77, "density_g_per_cm3": 4.81, "volume_Å3_per_atom": 15.09, "magnetic_order": "ferromagnetic", "kind_of_order_is_decided_in_this_method": false, "net_moment_μB_per_formula_unit": 2.0, "formation_energy_with_spin_orbit_eV_per_atom": -2.157, "band_gap_with_spin_orbit_eV": 0.68, "dimensions_of_bonding": 3, "is_polar": true, "nearest_neighbours_Å": {"Hg–F": 2.07, "Na–F": 2.16}, "neighbours": {"Na1": "6 F at 2.31 to 2.37 Å [NaF₆ octahedron, angles 77 to 106°]", "Na2": "6 F at 2.16 to 2.38 Å [NaF₆ octahedron, uneven bonds, angles 80 to 103°]", "Hg1 and Hg2": "4 F at 2.07 to 2.23 Å [HgF₄, with angles of 88, 89, 126 and 127°]", "Hg3": "6 F (3 at 2.08 and 3 at 2.09 Å) [HgF₆ octahedron]", "F1, F2, F3 and F4": "1 Hg at 2.07 to 2.23 Å and 3 Na at 2.16 to 2.38 Å", "F5 and F6": "1 Hg at 2.08 to 2.09 Å and 2 Na at 2.22 to 2.37 Å"}, "shortest_distances_of_other_pairs_Å": {"Na–Hg": 3.22, "Na–Na": 3.34}, "lowest_mixture_of_other_formulas": [{"formula": "NaHgF4", "space_group": "I4/mcm", "share_of_atoms": 0.522, "formation_energy_eV_per_atom": -1.907, "structure_is_by_analogy": true}, {"formula": "NaF", "space_group": "Fm-3m", "share_of_atoms": 0.348, "formation_energy_eV_per_atom": -2.951, "structure_is_from": "the Materials Project"}, {"formula": "HgF2", "space_group": "Fm-3m", "share_of_atoms": 0.13, "formation_energy_eV_per_atom": -1.614, "structure_is_from": "the Materials Project"}], "energy_above_that_mixture_meV_per_atom": 78}, "structure": {"cell": {"a": 8.369, "c": 5.723}, "sites": [["Na", "3d", 0.0571, 0.4565, 0], ["Na", "3d", 0.2385, 0.2213, 0.4917], ["Hg", "1a", 0, 0, 0.0232], ["Hg", "1b", "1/3", "2/3", 0.5368], ["Hg", "1c", "2/3", "1/3", 0.5135], ["F", "1a", 0, 0, 0.6616], ["F", "1b", "1/3", "2/3", 0.1739], ["F", "3d", 0.0284, 0.2271, 0.2515], ["F", "3d", 0.1557, 0.7254, 0.7709], ["F", "3d", 0.4383, 0.1705, 0.7223], ["F", "3d", 0.5024, 0.3994, 0.3072]], "relaxed_in": "r²SCAN", "before_relaxation": {"source": "a calculated one from the Alexandria database", "space_group": "P3", "cell": {"a": 8.612, "c": 5.81}, "sites": [["Na", "3d", 0.057, 0.4559, 0], ["Na", "3d", 0.239, 0.221, 0.4927], ["Hg", "1a", 0, 0, 0.0253], ["Hg", "1b", "1/3", "2/3", 0.5392], ["Hg", "1c", "2/3", "1/3", 0.5112], ["F", "1a", 0, 0, 0.6612], ["F", "1b", "1/3", "2/3", 0.1748], ["F", "3d", 0.0312, 0.2275, 0.2476], ["F", "3d", 0.1565, 0.7251, 0.7684], ["F", "3d", 0.439, 0.1705, 0.7212], ["F", "3d", 0.5002, 0.3959, 0.3038]]}}, "notes_on_the_results": {"notes": ["The lowest orders that were compared lie within 1 meV per magnetic atom of each other, so in this method the crystal would order only below about 10 K, if at all, unless other pairs of spins couple more strongly.", "Through its 6 F, Na1 shares edges with 2 Na and 1 Hg, and corners with 6 Na (Na–F–Na 125 to 135°) and 4 Hg. Through its 6 F, Na2 shares edges with 2 Na and 2 Hg, and corners with 6 Na (Na–F–Na 125 to 135°) and 2 Hg. Through their 4 F, Hg1 and Hg2 each share edges with 3 Na, and corners with 6 Na. Through its 6 F, Hg3 shares edges with 3 Na, and corners with 6 Na.", "The relaxed crystal is itself among the listed phases, one from Alexandria.", "The magnetic order is undecided, since the lowest states are too close to rank with confidence.", "The band gap is indirect, from a point near k = (0, 0, 0.31) to L. Both edges of the gap belong to the minority spin. The least direct gap within one spin lies at a point near k = (0, 0, 0.32). Here k is in the reciprocal axes of the conventional cell.", "At its size, the gap in r²SCAN is typically 20 to 40% too narrow, by our tests, and can be under half the real one."]}, "run_times": {"relaxation_and_ground_state": ["The learned potential PET-MAD, first guess at the structure, which DFT may not use (23 atoms): 11 s on 4 vCPUs (AMD EPYC).", "r²SCAN single point, 3 runs (23 atoms, 36 k-points): from 17 s (light settings) to 28 s (spin-polarised) on 4 vCPUs (Intel Xeon), summing to 65 s.", "r²SCAN single point, 7 runs (spin-polarised): from 7 s (23 atoms, 48 k-points, light settings) to 95 s (46 atoms, 72 k-points) on 16 vCPUs, summing to 4.4 min.", "r²SCAN relaxation (23 atoms, 48 k-points, spin-polarised, 6 steps): 33 s on 16 vCPUs (Intel Xeon).", "r²SCAN single point with band energies, 3 runs (23 atoms, spin-polarised): from 22 s (36 k-points, bands at 14 k-points) to 48 s (144 k-points, bands at 74 k-points) on 16 vCPUs (Intel Xeon), summing to 1.8 min.", "r²SCAN+SOC single point with band energies (23 atoms, 36 k-points, bands at 14 k-points): 48 s on 16 vCPUs (Intel Xeon).", "Together these used 2.1 vCPU-hours."]}}